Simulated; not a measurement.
{"formula": "InGaSeS", "space_group": "P3m1", "property": "electric field gradients and quadrupole couplings", "method": {"name": "r²SCAN+rVV10", "program": "dft", "known_error": "In our tests on 74 crystals, 83 quadrupole couplings of various elements lay typically 10% from the measured ones, and within 25% four times in five, though small ones can be far off."}, "notes": ["The gradients are for atoms at rest. Vzz is the tensor's principal value of largest size. A coupling is the size of eQVzz/h, for the isotope's tabulated quadrupole moment Q (Stone, IAEA, INDC(NDS)-0833, 2021).", "Spin–orbit coupling is left out, which can move the gradients at and beside In. In our tests it moved some heavy elements' by next to nothing, and Bi's in Bi₂Se₃ by over half."], "caution": "The crystal's structure or ground state is in some doubt; see the notes after the results.", "structure": {"cell": {"a": 3.798, "c": 8.113}, "sites": [["In", "1a", 0, 0, 0], ["Ga", "1a", 0, 0, 0.322], ["Se", "1b", "1/3", "2/3", 0.8289], ["S", "1c", "2/3", "1/3", 0.4424]], "relaxed_in": "r²SCAN+rVV10", "starting_structure": "a calculated one from the Alexandria database"}, "values": {"sites": {"In": {"Vzz_1e21_V_per_m2": -14.8, "asymmetry": 0.0, "isotope": "115In", "quadrupole_coupling_size_MHz": 276, "highest_NQR_line_MHz": 46.0}, "Ga": {"Vzz_1e21_V_per_m2": -6.62, "asymmetry": 0.0, "Vzz_axis": "along c (towards a neighbouring In)", "isotope": "69Ga", "quadrupole_coupling_size_MHz": 27.4, "highest_NQR_line_MHz": 13.7}, "Se": {"Vzz_1e21_V_per_m2": 2.33, "asymmetry": 0.0}, "S": {"Vzz_1e21_V_per_m2": -9.84, "asymmetry": 0.0, "isotope": "33S", "quadrupole_coupling_size_MHz": 16.5, "highest_NQR_line_MHz": 8.25}}}, "ground_state": {"method": "r²SCAN+rVV10", "program": "dft", "energy_above_hull_meV_per_atom": 78, "magnetic_order": "none"}, "notes_on_the_results": {"notes": ["By Löwdin's projections, Ga's p orbital along the axis of Vzz holds 0.71 electrons, and the two across it 0.50 each on average. These counts move charge from anions to cations, so they compare only between sites with like neighbours, and to about 0.03 electron. In our tests such counts followed large changes of a gradient, but not always those of about 10%.", "The remaining notes are on the crystal's structure and ground state.", "At its size, the gap in r²SCAN+rVV10 is typically 20 to 40% too narrow, by our tests, and can be under half the real one."]}, "run_times": {"this_property": ["r²SCAN+rVV10 single point with electric field gradients (4 atoms, 450 k-points): 16 s on 4 vCPUs (AMD EPYC).", "r²SCAN+rVV10 single point (4 atoms, 450 k-points): 16 s on 4 vCPUs (AMD EPYC).", "Together these used 2.1 vCPU-minutes."]}}